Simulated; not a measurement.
{"formula": "YNiPb", "space_group": "Pnma", "property": "relaxed structure and formation energy", "method": {"name": "r²SCAN", "program": "our DFT code", "known_error": "On alloys and other crystals with few anions or none in our tests, it missed measured formation enthalpies by 0.05 eV per atom and volumes by 1.5% on average. Its competing phases and elements may have used one too. Put on one zero, their energies agreed within 0.13 meV per atom in nine of ten, but about one magnetic run in fifty ended in another state."}, "notes": ["A learned potential took the relaxation's first steps, and DFT finished it. No distortion of lower symmetry was looked for, except any that an order of spins or orbitals brings, so the crystal may be unstable against one.", "The values with spin–orbit coupling rest on a further run, with no atom moved. All the others leave it out. In our tests on six compounds, our DFT code and VASP differed by 0.01 eV per atom on average in the coupling's effect on the formation energy.", "The hull is built from a list of measured and predicted phases of these elements, in the same method. Most of those were relaxed by a learned potential and then loosely by DFT, which in a few left the potential's cell as it was.", "In our tests the cohesive energies of 22 transition metals missed by 0.4 eV per atom on average, and a compound carries its elements' errors in proportion.", "Without spin–orbit coupling, which lowers free atoms of Tl, Pb, Bi and Po, the cohesive energy is too high.", "The states at the Fermi level are averaged over about 0.1 eV.", "The formation energy is relative to hcp Y (ferromagnetic in r²SCAN, unlike the real metal; the moments lower it by about 40 meV per atom), ferromagnetic fcc Ni and fcc Pb."], "caution": "Some of these results are doubtful; see the notes after them.", "values": {"formation_energy_eV_per_atom": -0.502, "energy_above_hull_meV_per_atom": 0, "cohesive_energy_eV_per_atom": 4.37, "band_gap_eV": 0.0, "states_at_fermi_level_per_eV_per_atom": 0.49, "unenhanced_sommerfeld_coefficient_mJ_per_K2_per_mol_of_atoms": 1.17, "density_g_per_cm3": 9.31, "volume_Å3_per_atom": 21.09, "magnetic_order": "none", "formation_energy_with_spin_orbit_eV_per_atom": -0.512, "band_gap_with_spin_orbit_eV": 0.0, "states_at_fermi_level_with_spin_orbit_per_eV_per_atom": 0.5, "dimensions_of_bonding": 3, "is_polar": false, "nearest_neighbours_Å": {"Ni–Pb": 2.62, "Y–Ni": 3.03}, "neighbours": {"Y": "6 Ni at 3.03 to 3.32 Å, 6 Pb (2 at 3.15, 3 at 3.23 and 1 at 3.24 Å) and 2 Y at 3.67 Å", "Ni": "4 Pb (2 at 2.62, 1 at 2.66 and 1 at 2.86 Å) and 6 Y at 3.03 to 3.32 Å", "Pb": "4 Ni (2 at 2.62, 1 at 2.66 and 1 at 2.86 Å) and 6 Y (2 at 3.15, 3 at 3.23 and 1 at 3.24 Å)"}, "shortest_distances_of_other_pairs_Å": {"Pb–Pb": 3.84, "Ni–Ni": 3.92}, "lowest_mixture_of_other_formulas": [{"formula": "YNi5", "space_group": "P6/mmm", "share_of_atoms": 0.4, "formation_energy_eV_per_atom": -0.292, "structure_is_from": "the Materials Project"}, {"formula": "YPb2", "space_group": "Cmcm", "share_of_atoms": 0.3, "formation_energy_eV_per_atom": -0.511, "structure_is_from": "the Materials Project"}, {"formula": "Y5Pb4", "space_group": "Pnma", "share_of_atoms": 0.3, "formation_energy_eV_per_atom": -0.76, "structure_is_from": "the Materials Project"}], "energy_above_that_mixture_meV_per_atom": -4}, "structure": {"cell": {"a": 7.201, "b": 4.528, "c": 7.762}, "sites": [["Y", "4c", 0.0123, 0.25, 0.2052], ["Ni", "4c", 0.2966, 0.25, 0.9172], ["Pb", "4c", 0.1934, 0.25, 0.588]], "relaxed_in": "r²SCAN", "before_relaxation": {"source": "a calculated one from the Open Quantum Materials Database", "space_group": "Pnma", "cell": {"a": 7.189, "b": 4.56, "c": 7.797}, "sites": [["Y", "4c", 0.0109, 0.25, 0.2067], ["Ni", "4c", 0.2961, 0.25, 0.9176], ["Pb", "4c", 0.1955, 0.25, 0.5878]]}}, "notes_on_the_results": {"notes": ["Learned potentials relaxed some other structures of this formula and put them higher, and DFT didn't calculate them, so one may still be lower. The nearest is in space group P-62m, and is estimated to lie about 20 meV per atom higher.", "The relaxed crystal is itself among the listed phases, one built by analogy with a form of GdNiPb.", "No lower state came from starting with parallel or opposed spins."]}, "run_times": {"relaxation_and_ground_state": ["Our DFT code, r²SCAN single point, 7 runs (12 atoms): from 16 s (128 k-points, light settings) to 58 s (128 k-points, spin-polarised, light settings) on 4 vCPUs (AMD EPYC), summing to 3.9 min.", "Our DFT code, r²SCAN single point, 4 runs: from 13 s (12 atoms, 360 k-points) to 30 s (24 atoms, 64 k-points, spin-polarised, light settings) on 16 vCPUs (AMD EPYC), summing to 81 s.", "Our DFT code, r²SCAN relaxation (12 atoms, 160 k-points, 5 steps): 15 s on 16 vCPUs (AMD EPYC).", "Our DFT code, r²SCAN single point with band energies (12 atoms, 200 k-points, bands at 176 k-points): 17 s on 16 vCPUs (AMD EPYC).", "Our DFT code, r²SCAN single point with density of states (12 atoms, 108 k-points, 864-point k-mesh for the density of states): 13 s on 16 vCPUs (AMD EPYC).", "Our DFT code, r²SCAN+SOC single point with density of states (12 atoms, 108 k-points, 864-point k-mesh for the density of states): 45 s on 16 vCPUs (AMD EPYC).", "Together these used 61 vCPU-minutes."]}}